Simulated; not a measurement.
{"material": "amorphous SiO₂/largely crystalline HfO₂ with an oxide layer of Zr", "family": "dipole layers between amorphous silica and largely crystalline hafnia", "design": {"dopant": "Zr", "codopant": null, "share": 50}, "added_cations_1e14_per_cm2": {"Zr": 7.26}, "method": "Learned potentials made this structure. NEP89 quenched the two films, and PET-MAD relaxed them, and then, with every mass set to 25 u, melted the middle of the stack at 5000 K, held it at 3200 K for 4.5 ps, cooled it to 1400 K in 9 ps and then to 100 K, and relaxed it. r²SCAN at 500 eV (PAW, Γ point, dipole correction) then relaxed it for up to 12 steps, towards 0.12 eV/Å. Atoms tagged 0 stayed where the potentials put them, and those tagged 2 moved as one body. The undoped stacks' and crystalline oxides' values were calculated beforehand in the DFT code, with the same PAW files. A threshold shift is the vacuum step of a blank, which is the same stack with a layer of HfO₂, less this stack's.", "check_against_measurements": "This method missed its check: for six elements, differences between mean shifts were 0.32 V off, where 0.25 was allowed and predicting no change gives 0.44. That supports a large change's direction, and not its size. The other quantities are unchecked. No measured shift was compared for Zr.", "limits": "There is no silicon channel, gate metal or fixed charge, and the layer was put at the interface by hand. The potentials have no explicit long-range electrostatics. PET-MAD's energies favour large dipoles more than r²SCAN's do, so it probably exaggerates differences between layers. The slab's free faces can set its gap. The melt's height is fixed by an assumed volume for each oxide, which the added thickness mostly repeats.", "note": "This is one small glass. Its step scatters from glass to glass by 0.6 to 1.2 V, depending on the layer, so only the mean of many is a prediction. A state's shares are as the DFT code divides it among the atoms, and another division would give other shares.", "zero_of_the_shifts": "The blank only adds HfO₂ to HfO₂, which should shift nothing, yet its vacuum step lies 0.26 ± 0.05 V from that of the stack with no layer, for an unknown cause. So the zero of these shifts is unsure by about that much, and those from the blank were mostly more negative than the measured ones. This layer's mean shift is negative from the blank and positive from the stack with no layer, so the calculation doesn't show which way it moves a threshold.", "threshold_shift_of_all_cells_V": {"mean": -0.075, "standard_error": 0.065, "cells": 125, "mean_from_the_stack_with_no_layer": 0.199}, "r2SCAN": {"vacuum_step_hafnia_less_silica_eV": 1.6, "slab_gap_eV": 1.531, "highest_filled_state_shares": {"O": 0.95, "Si": 0.0, "Hf": 0.04, "Zr": 0.01}, "lowest_empty_state_shares": {"O": 0.45, "Si": 0.55, "Hf": 0.0, "Zr": 0.0}, "threshold_shift_V": -2.054, "largest_force_left_eV_per_angstrom": 0.083, "dopants": {"Zr": {"effective_coordination_number": 5.43, "oxygen_bond_angstrom": 2.097, "share_of_its_oxygens_on_Si": 0.39, "share_of_its_oxygens_on_Hf": 0.61}}, "Si_O_Si_bridges": 40, "oxygens_on_one_Si": 15, "O_O_bonds": 0}, "structure_from_the_learned_potentials": {"cell_angstrom": [10.5, 10.5, 30.0], "elements": "O O Si Si Si O O O Si O O Si O O Si O Si O Si Si O O O O O Si O Si O O O O Si O Si Si O O Si O O O O Si O O O O O O Si O O Si O O O O O O Si O Si O Si Si O O O Si Si O O O O O O O Hf O O Hf O Hf O Hf Hf O Hf O Hf Hf O O Hf O O O Hf O O O O O O Hf O O Hf O O Hf O O Hf O Hf O Hf O Hf Hf Hf O Hf O Hf O O O Hf O O O O O O O O O Hf O O Hf O O Zr O O O O Zr Zr O Zr O Zr O Zr O O O O Zr O Zr O O", "tags": "111000111001100110111010000111100000001000100111101011110011111010111000221111211121221112211211222122211221112111112111122122111212121122111112111111111111111111111111", "positions_angstrom": [[5.708, 10.423, 11.553], [9.848, 0.406, 11.094], [1.833, 6.007, 11.524], [5.177, 0.056, 7.192], [10.236, 8.836, 7.578], [8.065, 0.122, 8.891], [1.61, 2.946, 15.761], [3.504, 10.313, 10.289], [6.66, 3.523, 13.139], [1.141, 4.42, 7.971], [4.697, 5.555, 6.011], [1.869, 2.964, 12.192], [5.342, 4.503, 13.529], [2.021, 5.082, 5.606], [1.091, 3.98, 6.405], [3.125, 8.293, 13.648], [5.686, 0.662, 13.02], [6.965, 6.523, 7.154], [9.058, 9.959, 10.032], [4.477, 3.779, 9.114], [1.364, 6.238, 9.953], [5.476, 10.496, 8.755], [7.861, 6.807, 9.52], [4.266, 1.364, 6.792], [8.49, 2.088, 7.162], [3.159, 6.142, 6.137], [2.283, 10.496, 5.821], [5.097, 9.854, 10.196], [1.346, 4.476, 11.87], [2.182, 2.136, 10.795], [6.74, 6.942, 11.993], [9.384, 10.019, 6.782], [2.674, 8.983, 6.335], [4.204, 9.258, 6.912], [2.622, 1.268, 6.805], [8.585, 3.684, 6.818], [8.774, 4.814, 7.999], [2.877, 6.382, 7.724], [2.99, 1.246, 9.759], [6.706, 0.15, 6.585], [2.934, 7.616, 5.453], [1.292, 8.655, 7.166], [0.916, 9.779, 13.015], [8.154, 0.487, 7.313], [1.854, 2.555, 6.226], [8.115, 8.968, 10.891], [3.197, 4.537, 9.548], [7.775, 3.116, 14.26], [3.42, 6.117, 11.793], [9.471, 7.399, 7.385], [1.862, 3.717, 17.189], [7.084, 4.106, 6.227], [7.51, 4.511, 12.136], [10.458, 0.536, 12.605], [4.384, 2.251, 9.408], [5.625, 8.309, 10.101], [10.009, 3.853, 5.972], [5.543, 4.683, 8.375], [3.072, 2.968, 13.215], [9.239, 6.632, 12.954], [7.085, 7.746, 10.612], [4.562, 0.784, 17.939], [1.512, 8.278, 13.376], [2.164, 1.002, 8.365], [7.806, 5.979, 12.845], [2.068, 5.464, 8.787], [7.388, 1.017, 19.318], [1.158, 7.319, 12.137], [5.444, 7.766, 14.576], [8.352, 6.4, 8.017], [6.032, 5.204, 6.901], [10.206, 9.215, 9.158], [9.33, 3.318, 22.902], [1.824, 10.178, 22.284], [4.536, 1.276, 20.836], [4.324, 0.43, 13.882], [2.9, 8.816, 16.568], [6.407, 6.343, 18.967], [3.267, 8.578, 22.732], [3.222, 5.593, 14.859], [2.066, 5.078, 20.486], [6.299, 10.307, 18.201], [9.909, 8.662, 24.547], [5.751, 3.705, 21.466], [1.855, 1.583, 24.209], [3.036, 1.542, 22.546], [3.248, 8.686, 18.895], [4.972, 5.706, 21.639], [3.775, 3.616, 14.981], [4.084, 3.36, 22.698], [8.642, 1.399, 22.698], [0.594, 0.075, 20.555], [0.056, 8.645, 20.444], [6.766, 4.734, 23.443], [5.937, 10.48, 21.645], [10.01, 0.034, 18.75], [9.721, 7.012, 22.661], [7.168, 7.725, 24.474], [5.892, 6.598, 23.522], [2.027, 1.82, 20.783], [9.835, 10.153, 22.407], [1.46, 3.534, 22.409], [1.936, 8.63, 24.362], [1.658, 2.844, 18.553], [5.624, 5.633, 16.383], [0.581, 6.904, 24.122], [1.678, 6.794, 22.424], [7.762, 8.67, 17.934], [6.201, 7.535, 20.566], [10.086, 5.05, 21.087], [1.847, 5.009, 24.432], [3.498, 1.81, 19.209], [9.953, 1.719, 21.022], [10.167, 4.66, 14.741], [7.097, 4.145, 16.003], [3.707, 6.718, 18.088], [8.675, 5.222, 22.663], [5.195, 9.128, 19.62], [0.667, 3.437, 20.432], [9.83, 0.936, 16.184], [0.776, 6.687, 20.535], [2.978, 5.155, 22.723], [0.467, 3.366, 24.103], [7.499, 4.512, 20.809], [8.337, 8.521, 23.069], [9.851, 1.401, 24.39], [9.699, 8.455, 18.49], [9.557, 3.41, 19.02], [7.423, 9.078, 20.912], [7.334, 10.315, 23.066], [4.9, 5.096, 18.228], [9.871, 5.192, 24.443], [7.369, 0.764, 16.745], [5.352, 8.37, 22.285], [7.41, 6.85, 22.069], [2.309, 10.415, 19.248], [3.897, 6.745, 23.784], [4.263, 0.002, 22.97], [5.596, 9.058, 16.668], [2.99, 8.106, 20.791], [8.278, 4.978, 18.994], [6.77, 1.97, 22.011], [3.51, 3.847, 17.141], [0.643, 10.251, 23.996], [8.857, 3.187, 16.564], [8.253, 8.315, 15.23], [8.87, 1.628, 18.048], [0.652, 2.043, 12.811], [5.488, 2.969, 15.58], [8.264, 5.898, 16.821], [10.348, 7.643, 16.773], [1.816, 7.029, 16.707], [9.544, 6.506, 15.055], [7.438, 5.842, 14.46], [4.276, 9.329, 15.148], [1.417, 7.638, 18.657], [6.779, 7.376, 16.347], [6.005, 2.19, 12.525], [9.979, 2.702, 14.982], [9.417, 6.645, 19.33], [0.921, 7.525, 14.68], [9.332, 0.791, 13.711], [4.629, 3.615, 19.693], [4.423, 6.382, 13.523], [1.196, 5.167, 17.222], [8.309, 10.332, 15.239], [6.79, 10.493, 13.966], [6.786, 3.933, 18.02]]}, "structure_after_r2SCAN": {"cell_angstrom": [10.5, 10.5, 30.0], "elements": "O O Si Si Si O O O Si O O Si O O Si O Si O Si Si O O O O O Si O Si O O O O Si O Si Si O O Si O O O O Si O O O O O O Si O O Si O O O O O O Si O Si O Si Si O O O Si Si O O O O O O O Hf O O Hf O Hf O Hf Hf O Hf O Hf Hf O O Hf O O O Hf O O O O O O Hf O O Hf O O Hf O O Hf O Hf O Hf O Hf Hf Hf O Hf O Hf O O O Hf O O O O O O O O O Hf O O Hf O O Zr O O O O Zr Zr O Zr O Zr O Zr O O O O Zr O Zr O O", "tags": "111000111001100110111010000111100000001000100111101011110011111010111000221111211121221112211211222122211221112111112111122122111212121122111112111111111111111111111111", "positions_angstrom": [[5.735, 10.421, 11.52], [9.715, 0.433, 11.097], [1.712, 6.045, 11.498], [5.177, 0.056, 7.192], [10.236, 8.836, 7.578], [8.065, 0.122, 8.891], [1.299, 3.21, 15.692], [3.486, 10.335, 10.287], [6.446, 3.598, 13.052], [1.141, 4.42, 7.971], [4.697, 5.555, 6.011], [1.667, 2.989, 12.153], [5.132, 4.544, 13.433], [2.021, 5.082, 5.606], [1.091, 3.98, 6.405], [2.917, 8.371, 13.563], [5.522, 0.763, 12.923], [6.965, 6.523, 7.154], [9.03, 9.938, 10.036], [4.492, 3.797, 9.168], [1.315, 6.268, 9.895], [5.476, 10.496, 8.755], [7.824, 6.79, 9.499], [4.266, 1.364, 6.792], [8.49, 2.088, 7.162], [3.159, 6.142, 6.137], [2.283, 10.496, 5.821], [5.072, 9.862, 10.19], [1.188, 4.504, 11.772], [2.075, 2.146, 10.774], [6.578, 6.944, 11.9], [9.384, 10.019, 6.782], [2.674, 8.983, 6.335], [4.204, 9.258, 6.912], [2.622, 1.268, 6.805], [8.585, 3.684, 6.818], [8.774, 4.814, 7.999], [2.877, 6.382, 7.724], [2.946, 1.269, 9.788], [6.706, 0.15, 6.585], [2.934, 7.616, 5.453], [1.292, 8.655, 7.166], [0.726, 9.828, 12.989], [8.154, 0.487, 7.313], [1.854, 2.555, 6.226], [8.069, 8.932, 10.842], [3.207, 4.564, 9.546], [7.467, 3.173, 14.241], [3.291, 6.175, 11.769], [9.471, 7.399, 7.385], [1.487, 4.091, 17.065], [7.084, 4.106, 6.227], [7.374, 4.548, 12.076], [10.241, 0.58, 12.644], [4.343, 2.267, 9.438], [5.573, 8.319, 10.019], [10.009, 3.853, 5.972], [5.543, 4.683, 8.375], [2.843, 3.009, 13.194], [9.025, 6.77, 12.914], [7.014, 7.743, 10.564], [4.146, 1.177, 17.824], [1.31, 8.322, 13.314], [2.164, 1.002, 8.365], [7.644, 6.018, 12.794], [2.068, 5.464, 8.787], [6.953, 1.388, 19.268], [0.98, 7.344, 12.076], [5.207, 7.982, 14.521], [8.352, 6.4, 8.017], [6.032, 5.204, 6.901], [10.206, 9.215, 9.158], [8.961, 3.795, 22.791], [1.455, 10.656, 22.172], [4.158, 1.717, 20.713], [4.059, 0.531, 13.575], [2.567, 9.183, 16.369], [6.054, 6.899, 18.694], [2.897, 9.056, 22.62], [3.005, 5.7, 14.694], [1.658, 5.557, 20.348], [5.892, 10.751, 18.039], [9.539, 9.14, 24.435], [5.391, 4.166, 21.373], [1.486, 2.061, 24.097], [2.666, 2.02, 22.434], [2.892, 9.164, 18.802], [4.611, 6.211, 21.497], [3.44, 3.756, 14.952], [3.715, 3.838, 22.587], [8.272, 1.877, 22.586], [0.223, 0.546, 20.481], [-0.279, 9.108, 20.348], [6.396, 5.212, 23.331], [5.582, 10.928, 21.523], [9.658, 0.496, 18.708], [9.352, 7.49, 22.55], [6.798, 8.203, 24.362], [5.523, 7.076, 23.41], [1.659, 2.293, 20.67], [9.466, 10.631, 22.296], [1.09, 4.012, 22.297], [1.566, 9.108, 24.251], [1.249, 3.28, 18.454], [5.314, 5.914, 16.233], [0.212, 7.382, 24.01], [1.309, 7.272, 22.312], [7.587, 9.262, 17.556], [5.809, 7.934, 20.46], [9.668, 5.516, 20.947], [1.478, 5.487, 24.32], [3.129, 2.263, 19.104], [9.575, 2.194, 20.918], [9.791, 4.818, 14.625], [6.756, 4.365, 15.927], [3.327, 7.103, 17.934], [8.305, 5.7, 22.552], [4.852, 9.518, 19.455], [0.296, 3.905, 20.322], [9.469, 1.196, 16.209], [0.364, 7.148, 20.456], [2.609, 5.632, 22.611], [0.097, 3.844, 23.991], [7.073, 5.051, 20.666], [7.968, 8.999, 22.957], [9.481, 1.879, 24.279], [9.435, 8.926, 18.358], [9.174, 3.855, 18.938], [7.034, 9.498, 20.79], [6.965, 10.793, 22.955], [4.557, 5.506, 18.093], [9.502, 5.67, 24.332], [6.992, 1.229, 16.663], [4.982, 8.848, 22.173], [7.043, 7.325, 21.97], [1.947, 10.862, 19.152], [3.527, 7.223, 23.672], [3.893, 0.48, 22.858], [5.266, 9.374, 16.571], [2.668, 8.58, 20.675], [7.947, 5.434, 18.883], [6.405, 2.454, 21.888], [3.14, 4.219, 17.08], [0.273, 10.729, 23.885], [8.548, 3.496, 16.512], [7.92, 8.448, 15.075], [8.474, 2.027, 18.046], [0.42, 2.1, 12.748], [5.142, 3.187, 15.629], [7.972, 6.19, 16.734], [10.034, 8.07, 16.639], [1.508, 7.417, 16.663], [9.262, 6.72, 15.039], [7.158, 5.923, 14.355], [4.008, 9.55, 14.989], [1.062, 8.097, 18.561], [6.474, 7.68, 16.314], [5.84, 2.271, 12.358], [9.624, 2.901, 14.938], [9.027, 7.154, 19.196], [0.694, 7.592, 14.613], [9.107, 0.793, 13.739], [4.272, 4.074, 19.591], [4.307, 6.486, 13.51], [0.798, 5.533, 16.992], [7.996, 10.497, 15.374], [6.496, 10.7, 14.053], [6.448, 4.338, 17.959]]}, "run_times": ["melt and quench of 2 cells with the learned potential PET-MAD, 64 runs (168 atoms): 2,068 to 5,684 s each on 4 vCPUs (AMD EPYC, Intel Xeon).", "r²SCAN relaxation, 127 runs (168 atoms): 86 to 1,013 s each on 16 vCPUs (AMD EPYC, Intel Xeon).", "HSE06 single point, 4 runs (168 atoms): 453 to 601 s each on 16 vCPUs (AMD EPYC)."]}